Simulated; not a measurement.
{"formula": "C5H9N3", "space_group": "P2_12_12_1", "property": "band gap", "method": {"name": "HSE06, without phonons or spin–orbit coupling, but for the values that name the coupling", "program": "dft", "known_error": "In our tests on crystals of molecules or rare-gas atoms, HSE06's gap was 2 to 4.6 eV narrower than our G₀W₀'s and 3.8 narrower than one measured band gap, though 0.3 above one edge of absorption."}, "notes": ["HSE06's band edges were sought on its k-mesh, at points where the ground state's bands lie at or near their edges, and where its own levels pointed to a narrower gap. So a place that symmetry doesn't fix is usually taken from those bands, and is only rough.", "Coordinates of k are in the reciprocal axes of the conventional cell."], "caution": "The crystal's structure or ground state is in some doubt; see the notes after the results.", "values": {"band_gap_eV": 5.11, "gap_type": "indirect", "valence_top_at": "Γ", "conduction_bottom_at": "near k = (0.42, 0, 0.39)", "least_direct_gap_eV": 5.21, "least_direct_gap_at": "Γ", "band_gap_with_spin_orbit_eV": 5.11}, "structure": {"cell": {"a": 5.705, "b": 8.382, "c": 11.3}, "sites": [["C", "4a", 0.0005, 0.4349, 0.0734], ["C", "4a", 0.1298, 0.9761, 0.6366], ["C", "4a", 0.1787, 0.812, 0.4013], ["C", "4a", 0.1946, 0.4114, 0.5801], ["C", "4a", 0.2188, 0.6006, 0.9666], ["H", "4a", 0.0915, 0.0646, 0.7041], ["H", "4a", 0.0405, 0.3546, 0.6163], ["H", "4a", 0.0656, 0.249, 0.3844], ["H", "4a", 0.1507, 0.7621, 0.3133], ["H", "4a", 0.1014, 0.8573, 0.6737], ["H", "4a", 0.1431, 0.1396, 0.9061], ["H", "4a", 0.1671, 0.7147, 0.4655], ["H", "4a", 0.1869, 0.0127, 0.1102], ["H", "4a", 0.2002, 0.3772, 0.2919], ["N", "4a", 0.0213, 0.505, 0.9643], ["N", "4a", 0.1673, 0.4846, 0.145], ["N", "4a", 0.2147, 0.3115, 0.369]], "relaxed_in": "r²SCAN+rVV10", "starting_structure": "a measured one from the Crystallography Open Database"}, "ground_state": {"method": "r²SCAN+rVV10", "program": "dft", "energy_above_hull_meV_per_atom": 137, "band_gap_eV": 4.2, "magnetic_order": "none"}, "notes_on_the_results": {"notes": ["Spin–orbit coupling doesn't change the gap in r²SCAN on this structure, and so is taken not to change HSE06's.", "The remaining notes are on the crystal's structure and ground state.", "Its volume ends 6% smaller than in the measured structure from which it began. The calculation leaves out thermal and zero-point expansion.", "Learned potentials relaxed some other structures of this formula and put them higher, and DFT didn't calculate them, so one may still be lower."]}, "run_times": {"this_property": ["HSE06 single point with band energies (68 atoms, 18 k-points, bands at 8 k-points): 64 s on 16 vCPUs (Intel Xeon).", "r²SCAN single point, 2 runs (68 atoms): 34 s (16 k-points) and 81 s (80 k-points) on 4 vCPUs (Intel Xeon).", "r²SCAN single point with band energies, 2 runs (68 atoms, 16 k-points): 3 s (bands at 24 k-points) and 4 s (bands at 43 k-points) on one H100 GPU.", "r²SCAN single point with band energies (68 atoms, 16 k-points, bands at 12 k-points): 42 s on 4 vCPUs (AMD EPYC).", "r²SCAN+SOC single point with band energies (68 atoms, 16 k-points, with a search for the band edges over many further k-points): 77 s on 16 vCPUs (AMD EPYC).", "Together these used 48 vCPU-minutes and 7 s of an H100.", "Of these, the runs added for a study of the band edges with spin–orbit coupling (methods run: r²SCAN, r²SCAN+SOC) used 31 vCPU-minutes and 7 s of an H100.", "A calculation may also rest on runs that weren't added for it."]}}